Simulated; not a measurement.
{"material": "TiN on InGaAs₂(110)", "family": "semiconductors under one contact", "design": {"semiconductor": "InGaAs2", "face": "(110)", "contact": "TiN"}, "name": "TiN on InGaAs₂(110)", "semiconductor": "InGaAs2", "semiconductor_face": "(110)", "contact": "TiN", "contact_structure": "rock salt", "contact_space_group": "Fm-3m", "spin": "none, so any magnetic order is left out", "terminating_element": null, "segregated_element": null, "method": "Periodic cells of alternating semiconductor and contact, each with two interfaces and its own orientation of the contact, which takes the strain. The learned potential PET-MAD chose each cell's endings and arrangement. Our DFT code then relaxed all but the semiconductor's middle in r²SCAN (PAW, 480 eV). A barrier joins r²SCAN's Fermi level to the bulk's HSE06 band edges through the electrostatic potential in that middle, with spin–orbit coupling in the valence edge. It and the interface energy are means of the cell's two interfaces. The interface energy is against the bulk semiconductor and the strained contact, whose strain energy is the learned potential's, at the chemical potentials given, which are in the middle of any range that is left free, and against the pure element for any added atoms. That with no reservoir has each cell at the potentials that favour it least, of those that the two crystals allow with the difference between the two mixed elements held as given. A relaxation has settled once its forces are under 0.12 eV/Å and the next step promises under 0.03 eV, or once they are under 0.35 eV/Å and two steps have gained under 0.03 eV.", "check_against_measurements": {"summary": "The calculated electron barriers were compared with 84 published values, for cleanly laid metals and a few silicides on 16 semiconductors, and their difference between two semiconductors under one contact was 0.42 eV off (root mean square), or 0.38 eV without two partly finished cases. Diamond, SiC, GaN and ZnO were then set aside, as their barriers had been 0.6 to 1.2 eV off in separate checks of changing the contact, and on the other eleven it was 0.30 eV off, against 0.58 eV for predicting none, with barriers that were 0.16 eV too low on average, and nearly 0.4 eV on ZnS, ZnTe and CdTe. The difference between two contacts on one III–V crystal was worse than predicting none, and so was that between two nitrides or other such compounds on Si or Ge. On Ge, counting a later comparison, six of the seven contacts that were calculated under 0.35 eV measure 0.49 to 0.60. The ordered alloys, InAs, GaSb, AlSb, AlP, BP, BAs, BeTe, CdSe, the polar faces of CdS, compound contacts on any of these but Si and Ge, hole barriers, interface energies and the effect of changing the face are unchecked.", "properties": {"electron barrier": {"bar": "missed, with an error in a change of 0.42 eV, against a bar of 0.40 and 1.50 for predicting no change, once two partly finished cases are counted", "least_change_taken_as_resolved": "0.45 eV"}}, "failed": {"a barrier's change between two contacts on one III–V crystal": "an error in a change of 0.22 eV, against a bar of 0.40 and 0.17 for predicting no change", "a barrier's change between two nitrides or other such compounds on Si or Ge": "an error in a change of 0.36 eV, against a bar of 0.40 and 0.26 for predicting no change"}}, "notes": ["arsenic's chemical potential is against its layers as r²SCAN relaxed them, which lie much further apart than in grey arsenic", "every interface is clean and at 0 K; the search lets the outer 3 to 4 Å of each crystal mix, which for a reactive metal can take up most or all of the contact, as that may be only 11 Å thick", "the search is short and can miss the lowest arrangement, and the barriers have no image lowering or band bending", "the k-mesh is shifted to leave out the zone's centre, so states at a band's very edge aren't sampled; a negative barrier means that the Fermi level lies in the band, and its size is rough", "VASP supplied the band edges' small steps from the k-mesh to the true extrema, and the spin–orbit shift", "the two mixed elements' chemical potentials differ as the energies of formation of InAs and GaAs do, or as nearly as the contact allows", "InGaAs₂ is an ordered crystal, which stands for the alloy with equal parts"], "caution": "Some of these results are doubtful; see the notes after them.", "electron_barrier_eV": -0.23, "hole_barrier_eV": 0.75, "hse06_band_gap_eV": 0.52, "interface_energy_J_per_m2": 1.82, "interface_energy_with_no_reservoir_J_per_m2": null, "values_are": "means over the cells", "cells_without_a_result": 0, "barrier_standard_error_eV": 0.1, "barrier_standard_error_is": "from the 0.14 eV by which such a contact's cells usually scatter", "chemical_potentials_against_the_elements_eV": {"In": -0.36, "Ga": -0.49, "As": -0.36, "Ti": -1.95, "N": -1.95}, "cells": [{"contact_face": "(100)", "contact_strains_percent": [4.1, -1.1], "area_angstrom2": 73.8, "formula": "As39Ga18In23N56Ti56", "electron_barrier_eV": -0.15, "hole_barrier_eV": 0.67, "interface_energy_J_per_m2": 1.79, "k_mesh": [4, 2, 1], "largest_force_eV_per_angstrom": 0.081, "relaxation_settled": true, "thickest_mixed_layer_angstrom": 0.0, "contact_atoms": 112, "contact_atoms_over_3.6_angstrom_from_the_semiconductors": 90, "structure_from_the_learned_potential": {"lattice_angstrom": [[0.0, 5.92, 0.0], [-12.462, 0.0, 0.0], [-4.165, -0.01, 43.867]], "species": ["N", "N", "N", "N", "N", "N", "Ti", "Ti", "N", "N", "Ti", "Ti", "Ti", "Ti", "Ti", "Ti", "Ti", "Ti", "Ti", "Ti", "Ti", "Ti", "N", "N", "N", "Ti", "Ti", "N", "N", "N", "N", "N", "In", "As", "As", "In", "In", "As", "In", "Ga", "Ga", "As", "As", "As", "Ga", "As", "As", "As", "In", "In", "In", "Ga", "Ga", "Ga", "As", "As", "As", "As", "In", "As", "In", "As", "In", "Ga", "As", "Ga", "As", "Ga", "As", "As", "In", "As", "In", "As", "In", "Ga", "As", "Ga", "As", "Ga", "As", "As", "In", "As", "In", "As", "In", "Ga", "As", "Ga", "As", "Ga", "As", "As", "As", "As", "In", "In", "In", "Ga", "As", "As", "Ga", "Ga", "As", "As", "In", "In", "In", "As", "As", "In", "N", "N", "N", "N", "Ti", "Ti", "N", "N", "N", "N", "Ti", "Ti", "Ti", "Ti", "Ti", "Ti", "Ti", "Ti", "Ti", "Ti", "Ti", "N", "N", "Ti", "Ti", "Ti", "N", "N", "N", "N", "N", "N", "N", "N", "N", "N", "N", "N", "N", "N", "Ti", "Ti", "Ti", "Ti", "Ti", "Ti", "Ti", "Ti", "N", "N", "N", "N", "N", "N", "N", "N", "Ti", "Ti", "Ti", "Ti", "Ti", "Ti", "Ti", "Ti", "N", "N", "N", "N", "N", "N", "N", "N", "Ti", "Ti", "Ti", "Ti", "Ti", "Ti", "Ti", "Ti"], "cartesian_positions_angstrom": [[-1.568, 2.045, -18.752], [-10.891, 2.045, -18.753], [-1.557, 5.008, -18.748], [-10.902, 5.008, -18.747], [-7.774, 2.046, -18.735], [-4.685, 2.046, -18.734], [-3.132, 3.535, -18.773], [-9.333, 3.535, -18.773], [-7.786, 5.008, -18.709], [-4.674, 5.008, -18.709], [-0.0, 0.588, -18.764], [-0.001, 3.509, -18.764], [-3.131, 0.56, -18.76], [-9.334, 0.561, -18.76], [-6.231, 3.558, -18.74], [-6.232, 0.537, -18.736], [-1.56, 4.983, -16.767], [-10.903, 4.983, -16.766], [-7.764, 2.046, -16.756], [-4.696, 2.047, -16.756], [-1.632, 2.068, -16.731], [-10.828, 2.068, -16.732], [0.002, 3.546, -16.699], [0.0, 0.543, -16.674], [-3.116, 3.523, -16.662], [-4.645, 5.016, -16.636], [-7.818, 5.015, -16.636], [-9.342, 3.523, -16.661], [-3.126, 0.575, -16.642], [-9.332, 0.575, -16.642], [-6.23, 3.515, -16.607], [-6.229, 0.578, -16.587], [-12.456, 1.059, -14.44], [-8.35, 4.608, -13.757], [-4.102, 4.609, -13.756], [-10.409, 2.925, -13.577], [-2.038, 2.933, -13.572], [-12.452, 4.649, -13.266], [-6.227, 3.226, -13.21], [-8.362, 5.869, -11.546], [-4.091, 5.872, -11.545], [-6.226, 1.265, -11.521], [-10.37, 1.406, -11.397], [-2.082, 1.41, -11.393], [-12.459, 5.965, -11.206], [-8.273, 4.568, -9.407], [-4.183, 4.569, -9.408], [-12.46, 4.536, -9.234], [-6.228, 2.916, -9.406], [-10.344, 2.988, -9.318], [-2.116, 2.988, -9.313], [-8.295, 5.911, -7.287], [-4.166, 5.911, -7.287], [-12.46, 5.942, -7.224], [-6.229, 1.369, -7.292], [-10.368, 1.36, -7.267], [-2.09, 1.359, -7.265], [-8.308, 4.557, -5.193], [-10.385, 2.96, -5.193], [-4.154, 4.557, -5.193], [-6.231, 2.96, -5.193], [-12.462, 4.557, -5.193], [-2.077, 2.96, -5.193], [-8.308, 0.0, -3.116], [-10.385, 1.363, -3.116], [-4.154, 0.0, -3.116], [-6.231, 1.363, -3.116], [-12.462, 0.0, -3.116], [-2.077, 1.363, -3.116], [-8.308, 4.557, -1.038], [-10.385, 2.96, -1.038], [-4.154, 4.557, -1.038], [-6.231, 2.96, -1.038], [-12.462, 4.557, -1.038], [-2.077, 2.96, -1.038], [-8.308, 0.0, 1.038], [-10.385, 1.363, 1.038], [-4.154, 0.0, 1.038], [-6.231, 1.363, 1.038], [-12.462, 0.0, 1.038], [-2.077, 1.363, 1.038], [-8.308, 4.557, 3.116], [-10.385, 2.96, 3.116], [-4.154, 4.557, 3.116], [-6.231, 2.96, 3.116], [-12.462, 4.557, 3.116], [-2.077, 2.96, 3.116], [-8.308, 0.0, 5.193], [-10.385, 1.363, 5.193], [-4.154, 0.0, 5.193], [-6.231, 1.363, 5.193], [-12.462, 0.0, 5.193], [-2.077, 1.363, 5.193], [-4.155, 4.517, 7.187], [-12.43, 4.571, 7.316], [-8.344, 4.571, 7.315], [-6.283, 2.983, 7.244], [-2.029, 2.98, 7.247], [-10.388, 2.912, 7.306], [-4.153, 5.96, 9.149], [-6.246, 1.4, 9.318], [-2.066, 1.403, 9.328], [-8.257, 5.865, 9.46], [-0.061, 5.863, 9.464], [-10.389, 1.261, 9.427], [-4.147, 4.641, 11.205], [-10.388, 3.229, 11.105], [-6.209, 2.932, 11.487], [-2.099, 2.913, 11.518], [-8.268, 4.603, 11.674], [-0.045, 4.603, 11.675], [-4.175, 1.057, 12.362], [-10.397, 0.57, 14.508], [-10.398, 3.506, 14.527], [-1.039, 0.566, 14.561], [-7.294, 0.567, 14.562], [-11.986, 5.006, 14.558], [-8.813, 5.006, 14.56], [-7.286, 3.515, 14.581], [-1.047, 3.515, 14.581], [-4.167, 0.534, 14.598], [-4.168, 3.537, 14.618], [-2.536, 2.058, 14.646], [-5.802, 2.058, 14.654], [-11.932, 2.038, 14.677], [-8.864, 2.038, 14.678], [-2.609, 4.975, 14.687], [-5.725, 4.975, 14.689], [-10.401, 0.528, 16.658], [-10.401, 3.547, 16.661], [-1.041, 0.55, 16.68], [-7.299, 0.55, 16.683], [-4.169, 3.499, 16.686], [-8.842, 4.998, 16.63], [-11.955, 4.998, 16.629], [-4.168, 0.576, 16.688], [-1.04, 3.524, 16.694], [-7.3, 3.524, 16.696], [-11.943, 2.036, 16.654], [-8.854, 2.036, 16.655], [-2.608, 4.998, 16.668], [-5.726, 4.998, 16.669], [-2.598, 2.035, 16.672], [-5.737, 2.035, 16.673], [-4.166, 3.517, 18.803], [-1.044, 3.517, 18.802], [-10.398, 3.517, 18.79], [-7.288, 3.517, 18.803], [-4.166, 0.556, 18.796], [-1.045, 0.556, 18.798], [-10.398, 0.556, 18.789], [-7.288, 0.556, 18.798], [-2.603, 4.997, 18.771], [-11.95, 4.998, 18.752], [-8.849, 4.998, 18.752], [-5.734, 4.997, 18.771], [-2.608, 2.037, 18.773], [-11.954, 2.037, 18.758], [-8.846, 2.037, 18.759], [-5.729, 2.038, 18.773], [-2.604, 2.036, 20.894], [-11.95, 2.036, 20.894], [-8.843, 2.036, 20.894], [-5.726, 2.036, 20.894], [-2.606, 4.997, 20.894], [-11.951, 4.997, 20.894], [-8.842, 4.997, 20.894], [-5.725, 4.997, 20.894], [-1.047, 3.517, 20.895], [-10.398, 3.518, 20.895], [-7.288, 3.517, 20.895], [-4.167, 3.517, 20.895], [-1.046, 0.558, 20.895], [-10.399, 0.557, 20.895], [-7.288, 0.558, 20.895], [-4.167, 0.558, 20.895], [-1.043, 0.557, 22.989], [-10.396, 0.556, 22.999], [-7.286, 0.556, 22.99], [-4.164, 0.556, 22.993], [-1.043, 3.517, 22.986], [-10.396, 3.518, 22.998], [-7.286, 3.517, 22.986], [-4.165, 3.518, 22.985], [-11.952, 2.037, 23.033], [-8.844, 2.037, 23.033], [-5.727, 2.038, 23.018], [-2.606, 2.038, 23.018], [-11.949, 4.999, 23.039], [-8.847, 4.999, 23.039], [-5.732, 4.998, 23.02], [-2.602, 4.998, 23.02]]}, "structure_relaxed_in_r2scan": {"lattice_angstrom": [[0.0, 5.92, 0.0], [-12.462, 0.0, 0.0], [-4.168, -0.009, 43.821]], "species": ["N", "N", "N", "N", "N", "N", "Ti", "Ti", "N", "N", "Ti", "Ti", "Ti", "Ti", "Ti", "Ti", "Ti", "Ti", "Ti", "Ti", "Ti", "Ti", "N", "N", "N", "Ti", "Ti", "N", "N", "N", "N", "N", "In", "As", "As", "In", "In", "As", "In", "Ga", "Ga", "As", "As", "As", "Ga", "As", "As", "As", "In", "In", "In", "Ga", "Ga", "Ga", "As", "As", "As", "As", "In", "As", "In", "As", "In", "Ga", "As", "Ga", "As", "Ga", "As", "As", "In", "As", "In", "As", "In", "Ga", "As", "Ga", "As", "Ga", "As", "As", "In", "As", "In", "As", "In", "Ga", "As", "Ga", "As", "Ga", "As", "As", "As", "As", "In", "In", "In", "Ga", "As", "As", "Ga", "Ga", "As", "As", "In", "In", "In", "As", "As", "In", "N", "N", "N", "N", "Ti", "Ti", "N", "N", "N", "N", "Ti", "Ti", "Ti", "Ti", "Ti", "Ti", "Ti", "Ti", "Ti", "Ti", "Ti", "N", "N", "Ti", "Ti", "Ti", "N", "N", "N", "N", "N", "N", "N", "N", "N", "N", "N", "N", "N", "N", "Ti", "Ti", "Ti", "Ti", "Ti", "Ti", "Ti", "Ti", "N", "N", "N", "N", "N", "N", "N", "N", "Ti", "Ti", "Ti", "Ti", "Ti", "Ti", "Ti", "Ti", "N", "N", "N", "N", "N", "N", "N", "N", "Ti", "Ti", "Ti", "Ti", "Ti", "Ti", "Ti", "Ti"], "cartesian_positions_angstrom": [[-1.566, 2.046, -18.744], [-10.895, 2.046, -18.744], [-1.559, 5.008, -18.726], [-10.903, 5.008, -18.726], [-7.776, 2.046, -18.718], [-4.686, 2.046, -18.718], [-3.122, 3.524, -18.764], [-9.341, 3.524, -18.763], [-7.789, 5.007, -18.705], [-4.672, 5.007, -18.705], [0.0, 0.588, -18.75], [0.0, 3.511, -18.76], [-3.128, 0.568, -18.762], [-9.335, 0.567, -18.762], [-6.231, 3.546, -18.745], [-6.231, 0.541, -18.74], [-1.575, 4.983, -16.756], [-10.888, 4.983, -16.756], [-7.774, 2.042, -16.749], [-4.688, 2.042, -16.749], [-1.631, 2.071, -16.724], [-10.831, 2.071, -16.724], [0.0, 3.537, -16.695], [-0.0, 0.543, -16.668], [-3.118, 3.525, -16.665], [-4.654, 5.012, -16.648], [-7.809, 5.011, -16.648], [-9.344, 3.525, -16.664], [-3.119, 0.572, -16.657], [-9.342, 0.572, -16.657], [-6.23, 3.511, -16.615], [-6.231, 0.579, -16.612], [-12.459, 1.066, -14.447], [-8.352, 4.626, -13.735], [-4.104, 4.625, -13.734], [-10.397, 2.942, -13.61], [-2.059, 2.942, -13.61], [-12.459, 4.643, -13.298], [-6.229, 3.273, -13.162], [-8.374, 5.869, -11.536], [-4.082, 5.87, -11.536], [-6.229, 1.267, -11.524], [-10.377, 1.41, -11.404], [-2.081, 1.411, -11.404], [-12.46, 5.953, -11.236], [-8.276, 4.571, -9.394], [-4.183, 4.57, -9.394], [-12.461, 4.533, -9.244], [-6.23, 2.915, -9.412], [-10.344, 2.981, -9.325], [-2.116, 2.981, -9.324], [-8.296, 5.912, -7.287], [-4.164, 5.911, -7.287], [-12.461, 5.936, -7.234], [-6.23, 1.369, -7.289], [-10.372, 1.359, -7.265], [-2.089, 1.359, -7.265], [-8.308, 4.557, -5.193], [-10.385, 2.96, -5.193], [-4.154, 4.557, -5.193], [-6.231, 2.96, -5.193], [-12.462, 4.557, -5.193], [-2.077, 2.96, -5.193], [-8.308, 0.0, -3.116], [-10.385, 1.363, -3.116], [-4.154, 0.0, -3.116], [-6.231, 1.363, -3.116], [-12.462, 0.0, -3.116], [-2.077, 1.363, -3.116], [-8.308, 4.557, -1.038], [-10.385, 2.96, -1.038], [-4.154, 4.557, -1.038], [-6.231, 2.96, -1.038], [-12.462, 4.557, -1.038], [-2.077, 2.96, -1.038], [-8.308, 0.0, 1.038], [-10.385, 1.363, 1.038], [-4.154, 0.0, 1.038], [-6.231, 1.363, 1.038], [-12.462, 0.0, 1.038], [-2.077, 1.363, 1.038], [-8.308, 4.557, 3.116], [-10.385, 2.96, 3.116], [-4.154, 4.557, 3.116], [-6.231, 2.96, 3.116], [-12.462, 4.557, 3.116], [-2.077, 2.96, 3.116], [-8.308, 0.0, 5.193], [-10.385, 1.363, 5.193], [-4.154, 0.0, 5.193], [-6.231, 1.363, 5.193], [-12.462, 0.0, 5.193], [-2.077, 1.363, 5.193], [-4.155, 4.518, 7.192], [-12.432, 4.574, 7.305], [-8.343, 4.573, 7.304], [-6.282, 2.978, 7.256], [-2.029, 2.977, 7.258], [-10.388, 2.912, 7.317], [-4.156, 5.95, 9.174], [-6.244, 1.403, 9.333], [-2.071, 1.404, 9.335], [-8.246, 5.862, 9.455], [-0.07, 5.86, 9.457], [-10.389, 1.264, 9.434], [-4.158, 4.638, 11.237], [-10.39, 3.266, 11.076], [-6.227, 2.94, 11.538], [-2.094, 2.936, 11.543], [-8.271, 4.622, 11.658], [-0.047, 4.62, 11.66], [-4.165, 1.064, 12.381], [-10.397, 0.57, 14.547], [-10.397, 3.503, 14.552], [-1.046, 0.563, 14.591], [-7.286, 0.563, 14.592], [-11.976, 5.003, 14.584], [-8.821, 5.003, 14.585], [-7.285, 3.516, 14.599], [-1.047, 3.517, 14.598], [-4.167, 0.536, 14.602], [-4.167, 3.529, 14.63], [-2.535, 2.062, 14.66], [-5.798, 2.063, 14.659], [-11.94, 2.033, 14.685], [-8.856, 2.034, 14.685], [-2.594, 4.974, 14.69], [-5.74, 4.974, 14.691], [-10.398, 0.532, 16.677], [-10.398, 3.538, 16.681], [-1.039, 0.558, 16.698], [-7.295, 0.559, 16.698], [-4.166, 3.502, 16.696], [-8.839, 4.998, 16.641], [-11.956, 4.998, 16.641], [-4.166, 0.58, 16.685], [-1.046, 3.515, 16.699], [-7.289, 3.515, 16.701], [-11.942, 2.037, 16.653], [-8.853, 2.037, 16.653], [-2.607, 4.999, 16.661], [-5.726, 4.999, 16.662], [-2.599, 2.038, 16.681], [-5.734, 2.038, 16.68], [-4.166, 3.516, 18.797], [-1.044, 3.519, 18.797], [-10.398, 3.518, 18.789], [-7.289, 3.519, 18.798], [-4.166, 0.558, 18.789], [-1.047, 0.556, 18.796], [-10.398, 0.559, 18.788], [-7.286, 0.556, 18.796], [-2.605, 4.998, 18.772], [-11.947, 4.999, 18.769], [-8.85, 4.999, 18.768], [-5.729, 4.998, 18.772], [-2.612, 2.037, 18.778], [-11.954, 2.036, 18.75], [-8.842, 2.036, 18.75], [-5.722, 2.037, 18.778], [-2.605, 2.038, 20.879], [-11.955, 2.038, 20.879], [-8.841, 2.038, 20.879], [-5.728, 2.038, 20.879], [-2.607, 4.998, 20.879], [-11.953, 4.998, 20.879], [-8.843, 4.998, 20.879], [-5.726, 4.998, 20.879], [-1.047, 3.524, 20.88], [-10.399, 3.522, 20.88], [-7.288, 3.524, 20.88], [-4.167, 3.518, 20.88], [-1.047, 0.555, 20.88], [-10.399, 0.544, 20.88], [-7.288, 0.556, 20.88], [-4.168, 0.557, 20.879], [-1.047, 0.556, 22.963], [-10.398, 0.559, 22.97], [-7.287, 0.556, 22.962], [-4.167, 0.558, 22.969], [-1.044, 3.518, 22.961], [-10.398, 3.517, 22.97], [-7.289, 3.518, 22.961], [-4.167, 3.516, 22.962], [-11.955, 2.036, 23.009], [-8.842, 2.037, 23.008], [-5.722, 2.036, 22.981], [-2.612, 2.036, 22.981], [-11.948, 4.998, 22.99], [-8.85, 4.998, 22.99], [-5.73, 4.998, 22.986], [-2.605, 4.998, 22.986]]}}, {"contact_face": "(110)", "contact_strains_percent": [-1.1, -1.8], "area_angstrom2": 49.2, "formula": "As27Ga14In12N32Ti34", "electron_barrier_eV": -0.3, "hole_barrier_eV": 0.82, "interface_energy_J_per_m2": 1.86, "rough_electron_barriers_at_the_semiconductors_upper_and_lower_faces_from_the_field_in_its_middle_eV": [-0.17, -0.43], "k_mesh": [4, 4, 1], "largest_force_eV_per_angstrom": 0.108, "relaxation_settled": true, "thickest_mixed_layer_angstrom": 0.0, "contact_atoms": 66, "contact_atoms_over_3.6_angstrom_from_the_semiconductors": 49, "structure_from_the_learned_potential": {"lattice_angstrom": [[4.154, 5.92, 0.0], [-4.154, 5.92, 0.0], [-0.009, -3.661, 40.989]], "species": ["N", "N", "N", "N", "Ti", "Ti", "Ti", "Ti", "Ti", "Ti", "Ti", "Ti", "N", "N", "N", "N", "N", "Ti", "Ti", "Ti", "Ti", "N", "As", "As", "As", "Ga", "Ga", "As", "As", "In", "In", "Ga", "Ga", "As", "As", "As", "In", "As", "In", "Ga", "As", "Ga", "As", "As", "In", "As", "In", "Ga", "As", "Ga", "As", "As", "In", "As", "In", "Ga", "As", "Ga", "As", "As", "As", "In", "In", "Ga", "Ga", "As", "As", "As", "As", "In", "In", "Ga", "Ga", "As", "As", "N", "N", "Ti", "Ti", "N", "N", "N", "N", "Ti", "Ti", "Ti", "Ti", "Ti", "Ti", "N", "N", "N", "N", "Ti", "Ti", "N", "N", "N", "N", "Ti", "Ti", "Ti", "Ti", "N", "N", "N", "N", "Ti", "Ti", "Ti", "Ti", "N", "N", "N", "N", "Ti", "Ti", "Ti", "Ti"], "cartesian_positions_angstrom": [[0.01, 5.846, -16.763], [0.01, 8.802, -16.741], [0.01, 2.873, -16.735], [0.009, 11.777, -16.728], [2.102, 8.792, -16.67], [-2.085, 8.792, -16.669], [2.075, 5.864, -16.651], [-2.059, 5.864, -16.65], [0.01, 4.374, -15.33], [0.01, 7.385, -15.281], [0.008, 1.33, -15.236], [0.009, 10.306, -15.187], [-2.079, 4.361, -15.207], [2.099, 4.362, -15.206], [2.086, 7.323, -15.124], [-2.068, 7.323, -15.122], [0.01, 8.794, -13.778], [-1.924, 8.804, -13.764], [1.947, 8.804, -13.763], [2.142, 5.824, -13.728], [-2.123, 5.82, -13.727], [0.01, 11.738, -13.624], [0.01, 4.131, -12.77], [2.045, 7.379, -11.542], [-2.022, 7.383, -11.544], [0.01, 11.988, -11.506], [0.01, 5.983, -11.161], [0.009, 10.491, -9.493], [0.008, 4.55, -9.202], [2.08, 8.906, -9.338], [-2.064, 8.907, -9.339], [0.003, 11.817, -7.301], [0.003, 5.94, -7.186], [2.084, 7.279, -7.295], [-2.075, 7.28, -7.297], [0.0, 10.478, -5.193], [-2.077, 8.88, -5.193], [0.0, 4.557, -5.193], [-2.077, 2.96, -5.193], [-4.154, 5.92, -3.116], [-2.077, 7.283, -3.116], [0.0, 5.92, -3.116], [2.077, 7.283, -3.116], [0.0, 10.478, -1.038], [-2.077, 8.88, -1.038], [0.0, 4.557, -1.038], [-2.077, 2.96, -1.038], [-4.154, 5.92, 1.038], [-2.077, 7.283, 1.038], [0.0, 5.92, 1.038], [2.077, 7.283, 1.038], [0.0, 10.478, 3.116], [-2.077, 8.88, 3.116], [0.0, 4.557, 3.116], [-2.077, 2.96, 3.116], [-4.154, 5.92, 5.193], [-2.077, 7.283, 5.193], [0.0, 5.92, 5.193], [2.077, 7.283, 5.193], [-0.003, 10.467, 7.264], [-0.003, 4.546, 7.264], [2.073, 8.874, 7.269], [-2.081, 8.874, 7.269], [-0.004, 11.824, 9.333], [-0.004, 5.904, 9.333], [2.074, 7.273, 9.355], [-2.081, 7.273, 9.355], [-0.007, 4.541, 11.407], [-0.007, 10.462, 11.407], [-2.085, 8.846, 11.448], [2.069, 8.846, 11.448], [-0.005, 12.017, 13.322], [-0.005, 6.097, 13.322], [-2.082, 7.508, 13.712], [2.072, 7.508, 13.712], [-0.002, 11.065, 15.172], [-0.002, 5.145, 15.172], [-2.079, 5.201, 15.396], [2.075, 5.201, 15.396], [-2.079, 3.685, 16.664], [2.075, 3.685, 16.664], [-2.079, 6.6, 16.731], [2.075, 6.6, 16.731], [-0.003, 9.695, 16.762], [-0.003, 3.775, 16.762], [-0.002, 6.546, 16.799], [-0.002, 0.626, 16.799], [2.074, 8.116, 18.086], [-2.08, 8.116, 18.086], [-0.002, 2.201, 18.184], [-0.002, 8.12, 18.183], [-0.001, 11.061, 18.231], [-0.001, 5.142, 18.231], [-2.079, 5.136, 18.284], [2.075, 5.136, 18.284], [-2.078, 3.636, 19.733], [-2.078, 6.65, 19.73], [2.076, 3.636, 19.733], [2.076, 6.65, 19.73], [-0.002, 6.632, 19.715], [-0.003, 9.58, 19.714], [-0.002, 0.712, 19.713], [-0.003, 3.663, 19.715], [-0.001, 11.065, 21.239], [-0.001, 2.18, 21.238], [-0.001, 5.151, 21.245], [-0.001, 8.105, 21.245], [-2.076, 8.107, 21.234], [2.073, 5.143, 21.232], [2.073, 8.107, 21.234], [-2.077, 5.143, 21.232], [2.077, 6.623, 22.774], [-2.077, 3.665, 22.766], [-2.076, 6.623, 22.774], [2.078, 3.665, 22.766], [-0.002, 3.657, 22.741], [-0.001, 6.628, 22.772], [-0.001, 9.598, 22.76], [-0.001, 0.698, 22.748]]}, "structure_relaxed_in_r2scan": {"lattice_angstrom": [[4.154, 5.92, 0.0], [-4.154, 5.92, 0.0], [-0.011, -3.637, 40.948]], "species": ["N", "N", "N", "N", "Ti", "Ti", "Ti", "Ti", "Ti", "Ti", "Ti", "Ti", "N", "N", "N", "N", "N", "Ti", "Ti", "Ti", "Ti", "N", "As", "As", "As", "Ga", "Ga", "As", "As", "In", "In", "Ga", "Ga", "As", "As", "As", "In", "As", "In", "Ga", "As", "Ga", "As", "As", "In", "As", "In", "Ga", "As", "Ga", "As", "As", "In", "As", "In", "Ga", "As", "Ga", "As", "As", "As", "In", "In", "Ga", "Ga", "As", "As", "As", "As", "In", "In", "Ga", "Ga", "As", "As", "N", "N", "Ti", "Ti", "N", "N", "N", "N", "Ti", "Ti", "Ti", "Ti", "Ti", "Ti", "N", "N", "N", "N", "Ti", "Ti", "N", "N", "N", "N", "Ti", "Ti", "Ti", "Ti", "N", "N", "N", "N", "Ti", "Ti", "Ti", "Ti", "N", "N", "N", "N", "Ti", "Ti", "Ti", "Ti"], "cartesian_positions_angstrom": [[0.01, 5.82, -16.73], [0.01, 8.78, -16.722], [0.01, 2.856, -16.708], [0.01, 11.756, -16.714], [2.099, 8.776, -16.643], [-2.078, 8.776, -16.643], [2.081, 5.843, -16.661], [-2.061, 5.842, -16.661], [0.01, 4.356, -15.321], [0.01, 7.354, -15.279], [0.01, 1.331, -15.254], [0.01, 10.29, -15.172], [-2.078, 4.347, -15.192], [2.098, 4.347, -15.192], [2.086, 7.304, -15.12], [-2.066, 7.304, -15.12], [0.01, 8.76, -13.777], [-1.926, 8.774, -13.757], [1.946, 8.774, -13.757], [2.16, 5.801, -13.771], [-2.139, 5.801, -13.771], [0.01, 11.739, -13.637], [0.01, 4.136, -12.75], [2.044, 7.382, -11.511], [-2.026, 7.382, -11.51], [0.009, 12.001, -11.519], [0.009, 5.988, -11.175], [0.006, 10.512, -9.469], [0.006, 4.582, -9.185], [2.085, 8.923, -9.352], [-2.073, 8.922, -9.351], [0.003, 11.821, -7.31], [0.003, 5.956, -7.187], [2.084, 7.294, -7.289], [-2.077, 7.294, -7.289], [0.0, 10.478, -5.193], [-2.077, 8.88, -5.193], [0.0, 4.557, -5.193], [-2.077, 2.96, -5.193], [-4.154, 5.92, -3.116], [-2.077, 7.283, -3.116], [0.0, 5.92, -3.116], [2.077, 7.283, -3.116], [0.0, 10.478, -1.038], [-2.077, 8.88, -1.038], [0.0, 4.557, -1.038], [-2.077, 2.96, -1.038], [-4.154, 5.92, 1.038], [-2.077, 7.283, 1.038], [0.0, 5.92, 1.038], [2.077, 7.283, 1.038], [0.0, 10.478, 3.116], [-2.077, 8.88, 3.116], [0.0, 4.557, 3.116], [-2.077, 2.96, 3.116], [-4.154, 5.92, 5.193], [-2.077, 7.283, 5.193], [0.0, 5.92, 5.193], [2.077, 7.283, 5.193], [-0.001, 10.475, 7.257], [-0.001, 4.556, 7.258], [2.077, 8.87, 7.279], [-2.078, 8.87, 7.279], [-0.001, 11.821, 9.338], [-0.001, 5.9, 9.339], [2.076, 7.268, 9.347], [-2.077, 7.268, 9.347], [-0.001, 4.55, 11.407], [-0.001, 10.471, 11.406], [-2.078, 8.851, 11.44], [2.076, 8.851, 11.44], [-0.001, 12.018, 13.352], [-0.001, 6.094, 13.355], [-2.077, 7.495, 13.68], [2.074, 7.494, 13.68], [-0.001, 11.07, 15.168], [-0.001, 5.149, 15.171], [-2.081, 5.198, 15.419], [2.079, 5.198, 15.419], [-2.078, 3.699, 16.694], [2.076, 3.699, 16.694], [-2.08, 6.597, 16.747], [2.078, 6.597, 16.747], [-0.001, 9.69, 16.766], [-0.001, 3.772, 16.768], [-0.001, 6.554, 16.815], [-0.001, 0.627, 16.813], [2.075, 8.118, 18.108], [-2.077, 8.118, 18.108], [-0.001, 2.201, 18.191], [-0.001, 8.116, 18.186], [-0.001, 11.065, 18.226], [-0.001, 5.148, 18.224], [-2.075, 5.142, 18.301], [2.073, 5.142, 18.301], [-2.079, 3.641, 19.736], [-2.076, 6.652, 19.732], [2.078, 3.64, 19.736], [2.075, 6.652, 19.732], [-0.001, 6.623, 19.714], [-0.001, 9.586, 19.702], [-0.001, 0.709, 19.727], [-0.001, 3.676, 19.699], [-0.001, 11.066, 21.223], [-0.001, 2.188, 21.217], [-0.0, 5.155, 21.239], [-0.001, 8.101, 21.229], [-2.077, 8.107, 21.201], [2.069, 5.147, 21.218], [2.075, 8.107, 21.201], [-2.071, 5.147, 21.218], [2.072, 6.632, 22.742], [-2.077, 3.665, 22.734], [-2.074, 6.632, 22.742], [2.075, 3.665, 22.734], [-0.001, 3.642, 22.718], [-0.001, 6.63, 22.743], [-0.001, 9.615, 22.731], [-0.001, 0.696, 22.736]]}}], "notes_on_the_results": {"why_null": "Values of interface_energy_with_no_reservoir_J_per_m2 that aren't known to be sound are left out.", "notes": ["at electron barriers under 0.17 eV the Fermi level is inside r²SCAN's own conduction band, whose electrons may hold the barrier up", "the search could add or remove atoms at the chemical potentials given, as if from a reservoir, and the interface energy includes what that gained", "the calculated gap is 0.2 to 0.4 eV narrower than the measured one"]}, "run_times": ["structure search with the learned potential PET-MAD, 3 runs (119 to 192 atoms): 392 to 845 s each on 16 vCPUs (AMD EPYC, Intel Xeon).", "r²SCAN relaxation in our DFT code, 2 runs (119 to 192 atoms): 175 to 285 s each on 16 vCPUs (Intel Xeon).", "r²SCAN single point in our DFT code (192 atoms): 1,020 s on 16 vCPUs (AMD EPYC).", "r²SCAN single point in our DFT code (119 atoms): 101 s on 16 vCPUs (AMD EPYC)."]}